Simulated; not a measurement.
{"formula": "Sr4Al6O12S", "space_group": "I-43m", "property": "second-order optical susceptibility", "method": {"name": "r²SCAN perturbation theory to third order, for the electrons at low frequency with the ions held", "program": "The DFT code, with our own scripts for the figures over directions", "known_error": "In our tests on 17 crystals with gaps over 1.5 eV in r²SCAN, a main entry was typically 15% from the one measured with infrared light and at worst 3 times it, in NaNO₂, and small entries were far rougher."}, "notes": ["The response has local fields but no excitons, and keeps r²SCAN's own gap, which is about 3.8 eV on its k-mesh, though a mesh can miss the band edges.", "d is half of χ⁽²⁾, in Voigt's notation with x, y and z along a, b and c. Symmetry, and Kleinman's at low frequency, gives the entries that aren't listed, and all change sign in the inverted crystal.", "A powder's d is Kurtz and Perry's root mean square over orientations, which ignores phase matching. The largest d is a size, without its sign.", "Miller's ratio is the powder's d over the cube of the mean linear susceptibility.", "A direction in square brackets is a lattice vector's.", "The remaining notes are on the crystal's structure and ground state.", "The gap in r²SCAN is typically 20 to 30% too narrow, by our tests."], "values": {"powder_d_pm_per_V": 0.63, "largest_d_with_pump_and_harmonic_polarised_alike_pm_per_V": 0.86, "light_polarised_for_that_d": "along [111]", "d_pm_per_V": {"d14": -0.74}, "refractive_index": 1.636, "miller_ratio_pm_per_V": 0.133}, "structure": {"cell": {"a": 9.273}, "sites": [["Sr", "8c", 0.1848, 0.1848, 0.1848], ["Al", "12d", 0.25, 0.5, 0], ["O", "24g", 0.1521, 0.1521, 0.4474], ["S", "2a", 0, 0, 0]], "relaxed_in": "r²SCAN", "starting_structure": "a calculated one from the Materials Project"}, "ground_state": {"method": "r²SCAN", "program": "dft", "energy_above_hull_meV_per_atom": 9, "magnetic_order": "none"}, "run_times": {"this_property": ["r²SCAN DFPT Raman tensors and χ⁽²⁾ with their ground state (23 atoms, 2×2×2 k-mesh, 3×3×3 k-mesh for the density and further k-points of its own for the field's response): 37 s on 16 vCPUs (AMD EPYC)."]}}